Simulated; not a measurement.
{"material": "amorphous Si₅₈H₄₂ at 1.881 g/cm³", "nominal_atomic_percent": {"H": 42.0, "Si": 58.0}, "how_its_cells_were_made": "Learned potentials (NEPs) cooled 6 melts of about 143 atoms (starting temperature 2000 to 2200 K) at 4.6 to 310 K/ps, at the stated density. Of several coolings of each, the amorphous one of lowest energy was annealed by the learned potential PET-MAD. The amorphous ones were 6 from NEP89. VASP, in r²SCAN+rVV10 without spin, then relaxed each glass's atoms at 0 K. Springs hindered gas molecules from forming while it was hot. The density is an input. So fast a quench leaves far more dangling bonds than a real film has, and the composition may really crystallise or unmix.", "cell": "Number 4 of 6. One cell's values scatter about the glass's.", "atoms_in_the_cell": {"H": 60, "Si": 83}, "structure": {"method": "A learned potential's quench, last relaxed in r²SCAN+rVV10 by our DFT code.", "cubic_cell_side_angstrom": 12.829, "positions_angstrom": {"H": [[6.31, 2.1, 3.52], [7.23, 2.07, 12.53], [0.14, 11.61, 0.11], [3.98, 1.99, 3.62], [8.26, 5.29, 10.2], [6.35, 5.78, 11.57], [2.21, 2.13, 1.91], [9.05, 10.61, 9.65], [8.94, 6.03, 8.07], [6.15, 1.08, 1.08], [9.2, 1.13, 9.48], [8.4, 2.77, 6.64], [3.86, 0.75, 1.37], [2.37, 9.56, 8.75], [11.85, 9.5, 1.4], [11.32, 11.36, 8.87], [9.3, 7.5, 1.0], [10.43, 3.82, 12.33], [11.74, 10.18, 12.48], [5.93, 10.95, 5.09], [5.91, 11.87, 2.88], [2.99, 0.19, 3.45], [0.38, 0.66, 11.44], [7.87, 0.83, 3.64], [0.95, 0.89, 7.18], [6.86, 9.34, 12.33], [3.72, 11.28, 2.46], [11.75, 1.54, 6.13], [9.89, 7.34, 6.94], [3.98, 6.35, 11.24], [11.0, 3.64, 5.24], [11.19, 4.73, 8.27], [6.94, 5.67, 1.28], [10.45, 4.87, 10.51], [6.43, 0.17, 5.8], [10.92, 12.7, 0.4], [5.79, 9.47, 3.17], [7.3, 11.6, 10.65], [7.47, 7.94, 2.42], [2.28, 1.73, 12.39], [8.02, 4.48, 4.89], [12.72, 1.18, 9.2], [4.15, 9.46, 6.44], [7.25, 3.36, 1.85], [8.74, 12.73, 7.32], [9.43, 10.94, 1.37], [11.75, 5.66, 5.8], [9.37, 2.87, 2.79], [7.28, 11.62, 12.66], [9.23, 1.54, 0.72], [10.97, 6.92, 9.95], [9.98, 5.8, 4.97], [7.99, 7.72, 6.78], [12.31, 3.1, 11.91], [7.56, 7.29, 0.04], [12.81, 2.71, 7.69], [0.56, 5.01, 7.59], [3.99, 11.0, 4.58], [3.63, 2.54, 6.72], [11.14, 2.74, 9.68]], "Si": [[1.96, 0.12, 6.41], [0.93, 12.15, 1.24], [12.74, 12.25, 3.33], [4.38, 4.78, 9.35], [11.88, 8.36, 4.02], [12.59, 11.01, 9.58], [5.66, 5.99, 6.0], [9.67, 4.25, 2.33], [6.95, 8.06, 9.55], [1.29, 4.73, 3.06], [4.7, 8.86, 9.01], [2.07, 8.74, 1.81], [4.11, 11.04, 12.21], [9.01, 9.14, 9.39], [10.33, 10.21, 5.96], [3.94, 0.18, 7.62], [1.2, 6.81, 9.37], [12.19, 9.45, 11.27], [4.52, 3.8, 0.53], [1.35, 10.78, 6.17], [9.88, 6.71, 12.7], [7.19, 2.59, 7.51], [7.84, 7.58, 3.82], [1.43, 1.56, 0.78], [3.38, 6.79, 8.48], [1.11, 5.99, 12.34], [4.57, 0.29, 11.24], [5.31, 11.11, 8.16], [5.59, 4.43, 11.36], [6.41, 12.51, 9.88], [7.55, 3.1, 11.5], [6.18, 4.65, 7.85], [8.8, 5.48, 4.12], [10.41, 7.98, 10.83], [2.72, 3.57, 6.14], [4.83, 1.43, 0.48], [12.37, 10.49, 4.82], [5.62, 1.31, 6.34], [6.55, 10.57, 2.51], [11.99, 4.53, 2.03], [12.59, 6.88, 5.67], [1.77, 0.62, 4.17], [4.34, 7.49, 12.14], [5.15, 2.53, 4.35], [2.85, 10.88, 1.33], [1.03, 9.76, 8.13], [12.28, 2.73, 0.52], [6.26, 10.6, 0.21], [8.97, 12.74, 4.04], [5.28, 4.91, 3.99], [6.84, 8.06, 5.88], [9.18, 4.45, 12.8], [3.29, 9.93, 5.32], [1.35, 8.16, 11.31], [12.02, 6.4, 0.7], [1.32, 2.87, 4.41], [2.5, 3.37, 9.59], [2.96, 1.02, 9.68], [3.61, 7.06, 1.4], [8.88, 10.79, 2.75], [12.62, 8.31, 1.87], [10.63, 1.18, 1.07], [7.75, 5.93, 8.95], [2.92, 8.19, 3.9], [1.78, 6.39, 4.71], [2.57, 5.03, 1.1], [3.36, 5.81, 6.32], [8.66, 11.77, 6.18], [10.96, 0.93, 3.37], [9.66, 9.02, 4.05], [0.78, 4.74, 10.42], [3.44, 9.22, 10.97], [6.58, 7.6, 11.81], [11.85, 2.45, 4.94], [6.66, 10.46, 6.29], [12.65, 7.84, 7.79], [7.8, 1.63, 9.57], [0.72, 0.29, 10.04], [1.13, 3.64, 7.72], [4.89, 7.1, 3.29], [6.3, 4.5, 1.95], [10.43, 8.56, 7.6], [11.43, 4.2, 9.64]]}}, "density": {"method": "It's an input.", "g_per_cm3": 1.88}, "pressure": {"method": "The static pressure at that density, in r²SCAN+rVV10 by our DFT code.", "known_error": "It was within 1.5 GPa of VASP's in 19 films. It depends on the quench, and isn't a prediction of a deposited film's stress.", "gpa": 2.6}, "thermal_conductivity": {"method": "Calculated by the harmonic theory of Allen and Feldman, in r²SCAN+rVV10 without spin, by our plane-wave PAW DFT code. That relaxed the cell's atoms again at its volume, to 0.003 eV/Å, and found its force constants by perturbation theory, at 500 eV and the k-point (¼, ¼, ¼). They were interpolated to 4×4×4 wavevectors, with the long-ranged forces of the Born charges. A mode's diffusivity sums its couplings to the others by the heat flux, and we gave that sum's delta function a Gaussian's standard deviation of 1.1 meV, which is four spacings of the lower half of the modes. The modes have Bose–Einstein statistics, and the structure is frozen at every temperature. Anharmonicity, the long free paths of sound waves, any electrons' heat and a film's interfaces are left out.", "known_error": "It failed its check, and can read far too low. For 17 films of silicon nitride, silicon and carbon at room temperature, it gave a median 0.7 of the measured value, and 0.4 to 1.0 for eight in ten. It told them apart no better than one constant does. Hydrogenated silicon came out at a third of the measured value, and a bulk diamond-like carbon at under a tenth. Three carbon films read 0.8 to 1.5 at room temperature, and 0.4 to 0.9 at 100 K.", "at_300_k_w_per_m_k": 0.482, "along_x_y_and_z_at_300_k_w_per_m_k": [0.458, 0.521, 0.469], "by_temperature_w_per_m_k": {"100 K": 0.297, "150 K": 0.374, "200 K": 0.425, "250 K": 0.459, "300 K": 0.482, "400 K": 0.511, "500 K": 0.527, "600 K": 0.537}}, "dielectric_response": {"method": "Perturbation theory in r²SCAN+rVV10 by our DFT code, on a shifted 2×2×2 mesh, with the ions' part from the harmonic modes at Γ. One soft mode can dominate that part in a cell.", "known_error": "These weren't checked against measurements, and defect levels in a quenched cell's gap can inflate them. In 16 cells the electronic constant was a median 7% above that of a method in VASP, and the static one 11%.", "electronic_dielectric_constant": 9.05, "static_dielectric_constant": 13.1, "mean_born_charges_e": {"H": -0.56, "Si": 0.4}}, "run_times": ["r²SCAN+rVV10 relaxation, perturbation theory with a field and Allen–Feldman sums in our DFT code (143 atoms): 2,226 s on 16 vCPUs (AMD EPYC)."]}